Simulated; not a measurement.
{"formula": "Sr6NiPt", "space_group": "P-31c", "property": "relaxed structure and formation energy", "method": {"name": "r²SCAN", "program": "our DFT code", "known_error": "On alloys and other crystals with few anions or none in our tests, it missed measured formation enthalpies by 0.05 eV per atom and volumes by 1.5% on average. Its competing phases and elements may have used any of our builds. Put on one zero, their energies agreed within 0.13 meV per atom in nine of ten, but about one magnetic run in fifty ended in another state."}, "notes": ["A learned potential took the relaxation's first steps, and DFT finished it. No distortion of lower symmetry was looked for, except any that an order of spins or orbitals brings, so the crystal may be unstable against one.", "The values with spin–orbit coupling rest on a further run, with no atom moved and the spins started along c. All the others leave it out. In our tests on six compounds, our DFT code and VASP differed by 0.01 eV per atom on average in the coupling's effect on the formation energy.", "The hull is built from a list of measured and predicted phases of these elements, in the same method. Most of those were relaxed by a learned potential and then loosely by DFT, which in a few left the potential's cell as it was.", "In our tests the cohesive energies of 22 transition metals missed by 0.4 eV per atom on average, and a compound carries its elements' errors in proportion.", "The states at the Fermi level are averaged over about 0.1 eV.", "The formation energy is relative to fcc Sr (ferromagnetic in r²SCAN, unlike the real metal; the moments lower that metal by about 8 meV per Sr atom), ferromagnetic fcc Ni and fcc Pt.", "Our list of phases has no other structure of this formula, so none was compared."], "caution": "Some of these results are doubtful; see the notes after them.", "values": {"formation_energy_eV_per_atom": -0.255, "energy_above_hull_meV_per_atom": 56, "cohesive_energy_eV_per_atom": 2.89, "band_gap_eV": 0.0, "states_at_fermi_level_per_eV_per_atom": 0.63, "unenhanced_sommerfeld_coefficient_mJ_per_K2_per_mol_of_atoms": 1.48, "density_g_per_cm3": 3.86, "volume_Å3_per_atom": 41.92, "magnetic_order": "ferromagnetic", "kind_of_order_is_decided_in_this_method": false, "net_moment_μB_per_formula_unit": 0.12, "formation_energy_with_spin_orbit_eV_per_atom": -0.238, "band_gap_with_spin_orbit_eV": 0.0, "states_at_fermi_level_with_spin_orbit_per_eV_per_atom": 0.65, "dimensions_of_bonding": 3, "is_polar": false, "nearest_neighbours_Å": {"Sr–Ni": 2.99, "Sr–Pt": 3.01}, "neighbours": {"Sr": "1 Ni at 2.99 Å and 1 Pt at 3.01 Å (Ni–Sr–Pt 135°)", "Ni": "6 Sr at 2.99 Å [octahedron]", "Pt": "6 Sr at 3.01 Å [octahedron]"}, "lowest_mixture_of_other_formulas": [{"formula": "Sr6Pt", "space_group": "Pnma", "share_of_atoms": 0.583, "formation_energy_eV_per_atom": -0.349, "structure_is_from": "Alexandria"}, {"formula": "Sr2Ni3", "space_group": "P-3m1", "share_of_atoms": 0.208, "formation_energy_eV_per_atom": -0.048, "structure_is_from": "OQMD"}, {"formula": "Sr4Pt", "space_group": "Cmce", "share_of_atoms": 0.208, "formation_energy_eV_per_atom": -0.469, "structure_is_from": "Alexandria"}], "energy_above_that_mixture_meV_per_atom": 56}, "structure": {"cell": {"a": 7.38, "c": 14.22}, "sites": [["Sr", "12i", 0.0119, 0.3333, 0.1241], ["Ni", "2b", 0, 0, 0], ["Pt", "2c", "1/3", "2/3", 0.25]], "relaxed_in": "r²SCAN", "before_relaxation": {"source": "a calculated one from the Alexandria database", "space_group": "P-31c", "cell": {"a": 7.377, "c": 14.209}, "sites": [["Sr", "12i", 0.0088, 0.3328, 0.124], ["Ni", "2b", 0, 0, 0], ["Pt", "2c", "1/3", "2/3", 0.25]]}}, "notes_on_the_results": {"notes": ["The magnetic order is undecided, since no order with opposed spins was tried. DFT often gives a metal weak moments that the real one lacks, so this one's may not be real."]}, "run_times": {"relaxation_and_ground_state": ["The learned potential PET-OMat, first guess at the structure, which DFT may not use (16 atoms): 9 s on 4 vCPUs (Intel Xeon).", "Our DFT code, r²SCAN single point, 2 runs (16 atoms): 20 s (75 k-points, light settings) and 37 s (18 k-points, spin-polarised) on 4 vCPUs (AMD EPYC).", "Our DFT code, r²SCAN single point, 2 runs (16 atoms, 75 k-points, spin-polarised, light settings): 9 to 18 s each on 16 vCPUs (AMD EPYC).", "Our DFT code, r²SCAN relaxation, 3 runs (16 atoms): from 16 s (196 k-points, 3 steps) to 2.1 min (196 k-points, spin-polarised, 2 steps) on 16 vCPUs (AMD EPYC), summing to 3.1 min.", "Our DFT code, r²SCAN single point with band energies (16 atoms, 196 k-points, bands at 68 k-points, spin-polarised): 2.1 min on 16 vCPUs (AMD EPYC).", "Our DFT code, r²SCAN single point with density of states (16 atoms, 32 k-points, 256-point k-mesh for the density of states, spin-polarised): 32 s on 16 vCPUs (AMD EPYC).", "Our DFT code, r²SCAN+SOC single point with density of states (16 atoms, 32 k-points, 256-point k-mesh for the density of states): 89 s on 16 vCPUs (AMD EPYC).", "Together these used 2.1 vCPU-hours."]}}